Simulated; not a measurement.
{"subject": "A step of wet etching: the Ge–O bond of Ge(OH)₃–OSiH₃, attacked in water by oxalic acid, with 3 further water molecules", "context": "The cluster is a free molecule that stands for one site of SiGe's oxide, with no lattice to hold it. The etchant is met in oxalic acid. Clusters and etchants are crossed systematically, so this needn't be a workable etch, and one step's rate isn't a film's etch rate.", "cluster_smiles": "[OH][Ge:1]([OH])([OH])[O:2][SiH3]", "etchant_smiles": "[OH:3]C(=O)C(O)=O", "numbered_atoms": "1 is the centre, 2 leaves it, and 3 or an atom like it attacks. Protons on N, O, S and halogens are free to move, so the names are of the starting forms.", "total_charge": 0, "method": {"search": "A learned potential (OrbMol-v2), with a correction for the solvent that we fitted to DFT, searched at random for the complexes, intermediates and saddles, with protons passing directly or by way of the other molecules. It kept only paths on which the named etchant breaks the named bond, though a water may bind the centre too, and which leave the cluster's other bonds whole. So an attack by another of the molecules, on another bond or on a capping group may be faster. Most of that search ran on a quicker network that we taught to copy the potential, which then refined the lowest. All structures are closed shells, so no path by way of radicals, or of the solid's own electrons and holes, was searched.", "structures_and_vibrations": "B3LYP-D4 in PySCF, in a C-PCM continuum of water with SMD's radii (but at least 2 Å for metals), then converged the lowest candidates, followed each saddle downhill to both its ends by relaxations in short steps, and gave the vibrations, by differences of its forces. Its basis is def2-SVP on H to F, and def2-TZVP on heavier atoms without the main groups' f functions, with diffuse functions on N, chalcogens and halogens. Every structure, vibration and energy here is from DFT or beyond. ", "energies": "Final energies are single points by PySCF, in the def2-TZVPD basis with density fitting, in SMD's continuum of water at 25 °C, with SMD18's radii for Br and I and at least 2 Å for each metal. Elements past Kr have def2's scalar-relativistic core potentials, and there is no other relativity, no spin–orbit coupling and no counterpoise correction. The second continuum is C-PCM, with 1.2 times the van der Waals radii (1.32 Å for H, and at least 2.4 Å for metals) and no surface tensions. The values in a vacuum are on the same structures. There most ions with two or more negative charges don't bind their last electrons, which only the basis holds in. CCSD(T) is a composite estimate of its basis limit in a vacuum, with ωB97M-V's solvation energy added: Hartree–Fock in quadruple zeta, MP2's correlation extrapolated from triple and quadruple zeta (both by PySCF), and Psi4's DLPNO-CCSD(T) less its local MP2 in triple zeta, with its normal cut-offs, but for a tight one on pairs and looser ones on triples. The bases are jun-cc-pV(n+d)Z for H, B to F and Al to Cl, cc-pwCVnZ for the d block, and aug-cc-pwCVnZ less its highest diffuse shell for the heavier p block, with core potentials from Cu on. The d block's outer cores and the heavier p block's d shells are correlated, and other cores are frozen. On 14 small reactions of ours, the local approximation was 0.014 eV (0.6% of their mean size) from canonical CCSD(T) on average, and at most 0.04 eV (3%), and bound every complex a little too weakly.", "charges_and_bond_orders": "Charges, Wiberg's bond orders (both in intrinsic atomic orbitals) and frontier levels are ωB97M-V's in SMD. Atoms are numbered by their lines in that point's own structure, and angles are in degrees.", "free_energies": "A free energy adds to each method's energy the zero-point and thermal terms of a rigid rotor and harmonic oscillator, with Grimme's free-rotor entropy for soft modes, at 1 mol/L. Each state is the lowest arrangement that was found for it, with no symmetry number or entropy of conformers, so values are for one bond. Changes of conformer and of hydrogen bonds, the moves of protons away from an intermediate's centre or within the reactants' and products' complexes, and a metal's uptake of water are all taken to be fast.", "barriers_and_rates": "The barrier is the largest rise in free energy along the path, from the separate reactants, their complex, or any intermediate that is reached before that rise's top. B3LYP-D4, with estimated thermal terms, judges which minima off the path are so reached. But where such a minimum seemed deep enough to raise the barrier, and its way in lay within about 30 kJ/mol of that top, ωB97M-V at 25 °C settles it for all methods. Every method's barrier is along the path that is lowest by ωB97M-V, which needn't be its own lowest. Rates are Eyring's, with no tunnelling or recrossing. The continuum is that of pure water at 25 °C at every temperature, which is a rough stand-in for a hot or concentrated bath, and its own entropy is counted in the energy. Bringing molecules together costs a gas's entropy here, so a barrier from the separate reactants probably grows too fast with temperature, by roughly 15 kJ/mol in 100 K, and these rates give no reliable activation energy."}, "known_errors": "These calculations missed their check against measurements, in every method. On 31 measured rates of molecules in water, ωB97M-V's barriers are 13 kJ/mol (17%) off on average, which is over a hundredfold in rate. It orders 49 of 53 clearly different pairs of molecules' rates rightly, but its differences are about as far off as the measured ones are large. Against 19 etch rates of Si, Ge and their compounds, each taken as one site's barrier, it's 27 kJ/mol (30%) off, and orders only 16 of 21 clear pairs rightly, so it doesn't predict selectivities. Its 22 activation energies are 30 kJ/mol (51%) too low on average. No molecule tested an oxidation, fluoride's attack on Si, or any bond of Si or Ge but Si–O, and nothing tested HfO₂, ZrO₂, a low-k film or any III–V compound but AlN. In our own tests, three new searches in place of the one, with an earlier and less thorough way of following them up, moved 102 barriers by 4 kJ/mol (6%) on average, 13 of them by over 10, and by at most 26. Converging and vibrating the structures again in a triple-zeta basis on every atom moved 21 smaller cases' barriers by 1.2 kJ/mol (1.4%) on average, and by at most 4. The forces leave out the grid's response. Adding it, on a finer grid, moved 34 structures' free energies by 0.3 kJ/mol on average (0.4% of a typical barrier), and by at most 3.", "separate_reactants": {"about": "The zero of every level is the cluster alone at 1 mol/L, and the etchant together with its waters at 1 mol/L, each in the continuum.", "cluster": {"centre": "Ge2", "centre's_charge": 1.8, "centre's_neighbours": [{"atoms": "Ge2–O5", "group": "O(Si), which leaves", "length_ang": 1.762, "bond_order": 0.74, "charge": -0.98, "hydrogen_bonds_accepted": 0}, {"atoms": "Ge2–O1", "group": "OH", "length_ang": 1.772, "bond_order": 0.78, "charge": -0.86, "hydrogen_bonds_accepted": 0, "angle_from_the_leaving_atom": 102}, {"atoms": "Ge2–O3", "group": "OH", "length_ang": 1.771, "bond_order": 0.78, "charge": -0.87, "hydrogen_bonds_accepted": 0, "angle_from_the_leaving_atom": 113}, {"atoms": "Ge2–O4", "group": "OH", "length_ang": 1.771, "bond_order": 0.78, "charge": -0.87, "hydrogen_bonds_accepted": 0, "angle_from_the_leaving_atom": 112}], "highest_filled_eV": -11.138, "lowest_empty_eV": 0.47, "imaginary_modes_counted_as_real_per_cm": ["2i"]}, "etchant_with_its_waters": {"molecules": "C₂H₂O₄ + 3 H₂O", "highest_filled_eV": -10.812, "imaginary_modes_counted_as_real_per_cm": ["71i"]}}, "mechanism": "associative: the centre takes a new group, and the bond breaks afterwards", "lowest_path_found": [{"point": "the reactants' complex", "molecules": "GeSiH₆O₄ + C₂H₂O₄ + 3 H₂O", "free_energy_at_25_C_kJ_per_mol": {"ωB97M-V": 28.5, "PBE0-D3(BJ)": 21.7, "r²SCAN-D4": 21.4, "LC-ωPBE-D3(BJ)": 28.0, "ωB97M-V in C-PCM": 37.2}, "energy_without_thermal_terms_by_ωB97M-V_kJ_per_mol": -41.0, "centre": "Ge2", "centre's_charge": 1.81, "centre's_neighbours": [{"atoms": "Ge2–O5", "group": "O(Si), which leaves", "length_ang": 1.765, "bond_order": 0.73, "charge": -0.96, "hydrogen_bonds_accepted": 1}, {"atoms": "Ge2–O1", "group": "OH", "length_ang": 1.768, "bond_order": 0.78, "charge": -0.84, "hydrogen_bonds_accepted": 1, "angle_from_the_leaving_atom": 110}, {"atoms": "Ge2–O3", "group": "OH", "length_ang": 1.784, "bond_order": 0.74, "charge": -0.83, "hydrogen_bonds_accepted": 1, "angle_from_the_leaving_atom": 104}, {"atoms": "Ge2–O4", "group": "OH", "length_ang": 1.764, "bond_order": 0.81, "charge": -0.85, "hydrogen_bonds_accepted": 0, "angle_from_the_leaving_atom": 107}]}, {"point": "saddle 1", "what": "Between the two ends of its descents, Ge2–O12 forms.", "unstable_mode_per_cm": "70i", "that_mode_mostly_changes": ["Ge2–O12"], "free_energy_at_25_C_kJ_per_mol": {"ωB97M-V": 45.6, "PBE0-D3(BJ)": 41.5, "r²SCAN-D4": 36.9, "LC-ωPBE-D3(BJ)": 49.0, "ωB97M-V in C-PCM": 53.1}, "energy_without_thermal_terms_by_ωB97M-V_kJ_per_mol": -30.8, "centre": "Ge2", "centre's_charge": 1.78, "centre's_neighbours": [{"atoms": "Ge2–O5", "group": "O(Si), which leaves", "length_ang": 1.777, "bond_order": 0.72, "charge": -0.98, "hydrogen_bonds_accepted": 0}, {"atoms": "Ge2–O1", "group": "OH", "length_ang": 1.783, "bond_order": 0.74, "charge": -0.81, "hydrogen_bonds_accepted": 1, "angle_from_the_leaving_atom": 103}, {"atoms": "Ge2–O3", "group": "OH", "length_ang": 1.776, "bond_order": 0.77, "charge": -0.83, "hydrogen_bonds_accepted": 1, "angle_from_the_leaving_atom": 102}, {"atoms": "Ge2–O4", "group": "OH", "length_ang": 1.793, "bond_order": 0.72, "charge": -0.81, "hydrogen_bonds_accepted": 1, "angle_from_the_leaving_atom": 103}, {"atoms": "Ge2–O12", "group": "O(C)", "length_ang": 2.487, "bond_order": 0.15, "charge": -0.66, "hydrogen_bonds_accepted": 0, "angle_from_the_leaving_atom": 178}]}, {"point": "intermediate 1", "what": "an adduct", "molecules": "GeSiC₂H₇O₈⁻ + H₃O⁺ + 2 H₂O", "free_energy_at_25_C_kJ_per_mol": {"ωB97M-V": 41.2, "PBE0-D3(BJ)": 37.4, "r²SCAN-D4": 29.6, "LC-ωPBE-D3(BJ)": 44.4, "ωB97M-V in C-PCM": 45.0}, "energy_without_thermal_terms_by_ωB97M-V_kJ_per_mol": -38.0, "centre": "Ge2", "centre's_charge": 1.75, "centre's_neighbours": [{"atoms": "Ge2–O5", "group": "O(Si), which leaves", "length_ang": 1.818, "bond_order": 0.65, "charge": -1.0, "hydrogen_bonds_accepted": 0}, {"atoms": "Ge2–O1", "group": "OH", "length_ang": 1.802, "bond_order": 0.7, "charge": -0.81, "hydrogen_bonds_accepted": 1, "angle_from_the_leaving_atom": 97}, {"atoms": "Ge2–O3", "group": "OH", "length_ang": 1.793, "bond_order": 0.73, "charge": -0.83, "hydrogen_bonds_accepted": 1, "angle_from_the_leaving_atom": 96}, {"atoms": "Ge2–O4", "group": "OH", "length_ang": 1.81, "bond_order": 0.69, "charge": -0.82, "hydrogen_bonds_accepted": 1, "angle_from_the_leaving_atom": 95}, {"atoms": "Ge2–O12", "group": "O(C)", "length_ang": 2.069, "bond_order": 0.35, "charge": -0.63, "hydrogen_bonds_accepted": 0, "angle_from_the_leaving_atom": 179}]}, {"point": "saddle 2", "what": "Between the two ends of its descents, H24 moves from O13 to O4.", "unstable_mode_per_cm": "557i", "that_mode_mostly_changes": ["O4–H24", "O13–H24"], "free_energy_at_25_C_kJ_per_mol": {"ωB97M-V": 41.7, "PBE0-D3(BJ)": 40.5, "r²SCAN-D4": 28.2, "LC-ωPBE-D3(BJ)": 46.4, "ωB97M-V in C-PCM": 39.9}, "energy_without_thermal_terms_by_ωB97M-V_kJ_per_mol": -27.3, "centre": "Ge2", "centre's_charge": 1.73, "centre's_neighbours": [{"atoms": "Ge2–O5", "group": "O(Si), which leaves", "length_ang": 1.818, "bond_order": 0.64, "charge": -1.01, "hydrogen_bonds_accepted": 0}, {"atoms": "Ge2–O1", "group": "OH", "length_ang": 1.779, "bond_order": 0.79, "charge": -0.87, "hydrogen_bonds_accepted": 0, "angle_from_the_leaving_atom": 96}, {"atoms": "Ge2–O3", "group": "OH", "length_ang": 1.799, "bond_order": 0.72, "charge": -0.84, "hydrogen_bonds_accepted": 1, "angle_from_the_leaving_atom": 92}, {"atoms": "Ge2–O4", "group": "OH", "length_ang": 1.835, "bond_order": 0.62, "charge": -0.76, "hydrogen_bonds_accepted": 1, "angle_from_the_leaving_atom": 92}, {"atoms": "Ge2–O12", "group": "O(C)", "length_ang": 2.089, "bond_order": 0.36, "charge": -0.61, "hydrogen_bonds_accepted": 0, "angle_from_the_leaving_atom": 173}], "other_changing_bonds": [{"atoms": "O4–H24", "length_ang": 1.236, "bond_order": 0.39}, {"atoms": "O13–H24", "length_ang": 1.184, "bond_order": 0.44}]}, {"point": "intermediate 2", "what": "an adduct", "molecules": "GeSiC₂H₈O₈ + 3 H₂O", "free_energy_at_25_C_kJ_per_mol": {"ωB97M-V": 15.1, "PBE0-D3(BJ)": 17.8, "r²SCAN-D4": 10.7, "LC-ωPBE-D3(BJ)": 18.3, "ωB97M-V in C-PCM": 11.7}, "energy_without_thermal_terms_by_ωB97M-V_kJ_per_mol": -47.9, "centre": "Ge2", "centre's_charge": 1.74, "centre's_neighbours": [{"atoms": "Ge2–O5", "group": "O(Si), which leaves", "length_ang": 1.776, "bond_order": 0.71, "charge": -0.98, "hydrogen_bonds_accepted": 0}, {"atoms": "Ge2–O1", "group": "OH₂", "length_ang": 1.955, "bond_order": 0.46, "charge": -0.7, "hydrogen_bonds_accepted": 0, "angle_from_the_leaving_atom": 89}, {"atoms": "Ge2–O3", "group": "OH", "length_ang": 1.775, "bond_order": 0.79, "charge": -0.87, "hydrogen_bonds_accepted": 0, "angle_from_the_leaving_atom": 122}, {"atoms": "Ge2–O4", "group": "OH", "length_ang": 1.796, "bond_order": 0.72, "charge": -0.83, "hydrogen_bonds_accepted": 1, "angle_from_the_leaving_atom": 117}, {"atoms": "Ge2–O11", "group": "O(C)", "length_ang": 1.981, "bond_order": 0.43, "charge": -0.6, "hydrogen_bonds_accepted": 0, "angle_from_the_leaving_atom": 89}]}, {"point": "saddle 3", "what": "Between the two ends of its descents, Ge2–O12 forms, H24 moves from O12 to O15, H26 moves from O14 to O1 and H27 moves from O15 to O14.", "unstable_mode_per_cm": "507i", "that_mode_mostly_changes": ["O15–H24", "O12–H24"], "free_energy_at_25_C_kJ_per_mol": {"ωB97M-V": 50.3, "PBE0-D3(BJ)": 52.2, "r²SCAN-D4": 37.8, "LC-ωPBE-D3(BJ)": 54.8, "ωB97M-V in C-PCM": 61.0}, "energy_without_thermal_terms_by_ωB97M-V_kJ_per_mol": -18.8, "centre": "Ge2", "centre's_charge": 1.71, "centre's_neighbours": [{"atoms": "Ge2–O5", "group": "O(Si), which leaves", "length_ang": 1.801, "bond_order": 0.66, "charge": -1.0, "hydrogen_bonds_accepted": 0}, {"atoms": "Ge2–O1", "group": "OH", "length_ang": 1.831, "bond_order": 0.67, "charge": -0.84, "hydrogen_bonds_accepted": 1, "angle_from_the_leaving_atom": 98}, {"atoms": "Ge2–O3", "group": "OH₂", "length_ang": 1.978, "bond_order": 0.43, "charge": -0.67, "hydrogen_bonds_accepted": 0, "angle_from_the_leaving_atom": 96}, {"atoms": "Ge2–O4", "group": "OH", "length_ang": 1.814, "bond_order": 0.71, "charge": -0.88, "hydrogen_bonds_accepted": 0, "angle_from_the_leaving_atom": 100}, {"atoms": "Ge2–O9", "group": "O(C)", "length_ang": 1.946, "bond_order": 0.47, "charge": -0.62, "hydrogen_bonds_accepted": 0, "angle_from_the_leaving_atom": 95}, {"atoms": "Ge2–O12", "group": "OH(C)", "length_ang": 2.315, "bond_order": 0.2, "charge": -0.54, "hydrogen_bonds_accepted": 0, "angle_from_the_leaving_atom": 170}], "other_changing_bonds": [{"atoms": "O12–H24", "length_ang": 1.165, "bond_order": 0.46}, {"atoms": "O14–H27", "length_ang": 1.585, "bond_order": 0.17}, {"atoms": "O15–H24", "length_ang": 1.251, "bond_order": 0.37}]}, {"point": "intermediate 3", "what": "an adduct", "molecules": "GeSiC₂H₈O₈ + 3 H₂O", "free_energy_at_25_C_kJ_per_mol": {"ωB97M-V": -1.8, "PBE0-D3(BJ)": 5.9, "r²SCAN-D4": -8.7, "LC-ωPBE-D3(BJ)": 5.0, "ωB97M-V in C-PCM": -0.7}, "energy_without_thermal_terms_by_ωB97M-V_kJ_per_mol": -81.2, "centre": "Ge2", "centre's_charge": 1.71, "centre's_neighbours": [{"atoms": "Ge2–O5", "group": "O(Si), which leaves", "length_ang": 1.815, "bond_order": 0.65, "charge": -0.99, "hydrogen_bonds_accepted": 0}, {"atoms": "Ge2–O1", "group": "OH₂", "length_ang": 2.017, "bond_order": 0.41, "charge": -0.69, "hydrogen_bonds_accepted": 0, "angle_from_the_leaving_atom": 177}, {"atoms": "Ge2–O3", "group": "OH₂", "length_ang": 1.98, "bond_order": 0.43, "charge": -0.68, "hydrogen_bonds_accepted": 0, "angle_from_the_leaving_atom": 91}, {"atoms": "Ge2–O4", "group": "OH", "length_ang": 1.803, "bond_order": 0.71, "charge": -0.89, "hydrogen_bonds_accepted": 0, "angle_from_the_leaving_atom": 98}, {"atoms": "Ge2–O9", "group": "O(C)", "length_ang": 1.932, "bond_order": 0.47, "charge": -0.61, "hydrogen_bonds_accepted": 0, "angle_from_the_leaving_atom": 94}, {"atoms": "Ge2–O12", "group": "O(C)", "length_ang": 1.946, "bond_order": 0.46, "charge": -0.62, "hydrogen_bonds_accepted": 0, "angle_from_the_leaving_atom": 95}]}, {"point": "saddle 4", "what": "Between the two ends of its descents, H26 moves from O4 to O14.", "unstable_mode_per_cm": "469i", "that_mode_mostly_changes": ["O14–H26", "O4–H26"], "free_energy_at_25_C_kJ_per_mol": {"ωB97M-V": 4.9, "PBE0-D3(BJ)": 8.8, "r²SCAN-D4": -5.3, "LC-ωPBE-D3(BJ)": 8.8, "ωB97M-V in C-PCM": 14.1}, "energy_without_thermal_terms_by_ωB97M-V_kJ_per_mol": -66.5, "note": "By ωB97M-V, with the thermal terms, it lies under a neighbouring minimum, and so is no barrier from that side.", "centre": "Ge2", "centre's_charge": 1.71, "centre's_neighbours": [{"atoms": "Ge2–O5", "group": "O(Si), which leaves", "length_ang": 1.821, "bond_order": 0.64, "charge": -1.0, "hydrogen_bonds_accepted": 0}, {"atoms": "Ge2–O1", "group": "OH", "length_ang": 1.811, "bond_order": 0.7, "charge": -0.9, "hydrogen_bonds_accepted": 0, "angle_from_the_leaving_atom": 98}, {"atoms": "Ge2–O3", "group": "OH₂", "length_ang": 2.054, "bond_order": 0.37, "charge": -0.68, "hydrogen_bonds_accepted": 0, "angle_from_the_leaving_atom": 175}, {"atoms": "Ge2–O4", "group": "OH₂", "length_ang": 1.899, "bond_order": 0.52, "charge": -0.73, "hydrogen_bonds_accepted": 0, "angle_from_the_leaving_atom": 94}, {"atoms": "Ge2–O9", "group": "O(C)", "length_ang": 1.953, "bond_order": 0.46, "charge": -0.62, "hydrogen_bonds_accepted": 0, "angle_from_the_leaving_atom": 95}, {"atoms": "Ge2–O12", "group": "O(C)", "length_ang": 1.966, "bond_order": 0.44, "charge": -0.61, "hydrogen_bonds_accepted": 1, "angle_from_the_leaving_atom": 93}], "other_changing_bonds": [{"atoms": "O4–H26", "length_ang": 1.18, "bond_order": 0.45}, {"atoms": "O14–H26", "length_ang": 1.238, "bond_order": 0.39}]}, {"point": "intermediate 4", "what": "an adduct", "molecules": "GeSiC₂H₇O₈⁻ + H₃O⁺ + 2 H₂O", "free_energy_at_25_C_kJ_per_mol": {"ωB97M-V": 6.6, "PBE0-D3(BJ)": 10.4, "r²SCAN-D4": -4.1, "LC-ωPBE-D3(BJ)": 12.5, "ωB97M-V in C-PCM": 7.1}, "energy_without_thermal_terms_by_ωB97M-V_kJ_per_mol": -71.5, "centre": "Ge2", "centre's_charge": 1.71, "centre's_neighbours": [{"atoms": "Ge2–O5", "group": "O(Si), which leaves", "length_ang": 1.812, "bond_order": 0.66, "charge": -0.99, "hydrogen_bonds_accepted": 0}, {"atoms": "Ge2–O1", "group": "OH", "length_ang": 1.826, "bond_order": 0.66, "charge": -0.84, "hydrogen_bonds_accepted": 1, "angle_from_the_leaving_atom": 97}, {"atoms": "Ge2–O3", "group": "OH", "length_ang": 1.854, "bond_order": 0.61, "charge": -0.83, "hydrogen_bonds_accepted": 1, "angle_from_the_leaving_atom": 98}, {"atoms": "Ge2–O4", "group": "OH₂", "length_ang": 2.161, "bond_order": 0.3, "charge": -0.67, "hydrogen_bonds_accepted": 0, "angle_from_the_leaving_atom": 89}, {"atoms": "Ge2–O9", "group": "O(C)", "length_ang": 1.947, "bond_order": 0.46, "charge": -0.61, "hydrogen_bonds_accepted": 0, "angle_from_the_leaving_atom": 172}, {"atoms": "Ge2–O12", "group": "O(C)", "length_ang": 1.956, "bond_order": 0.45, "charge": -0.62, "hydrogen_bonds_accepted": 0, "angle_from_the_leaving_atom": 91}]}, {"point": "saddle 5", "what": "Between the two ends of its descents, H22 moves from O13 to O5.", "unstable_mode_per_cm": "484i", "that_mode_mostly_changes": ["O13–H22", "O5–H22"], "free_energy_at_25_C_kJ_per_mol": {"ωB97M-V": 19.2, "PBE0-D3(BJ)": 25.4, "r²SCAN-D4": 9.9, "LC-ωPBE-D3(BJ)": 24.6, "ωB97M-V in C-PCM": 34.2}, "energy_without_thermal_terms_by_ωB97M-V_kJ_per_mol": -55.6, "centre": "Ge2", "centre's_charge": 1.7, "centre's_neighbours": [{"atoms": "Ge2–O5", "group": "OH(Si), which leaves", "length_ang": 1.937, "bond_order": 0.47, "charge": -0.88, "hydrogen_bonds_accepted": 0}, {"atoms": "Ge2–O1", "group": "OH", "length_ang": 1.831, "bond_order": 0.66, "charge": -0.89, "hydrogen_bonds_accepted": 0, "angle_from_the_leaving_atom": 91}, {"atoms": "Ge2–O3", "group": "OH", "length_ang": 1.815, "bond_order": 0.69, "charge": -0.9, "hydrogen_bonds_accepted": 0, "angle_from_the_leaving_atom": 97}, {"atoms": "Ge2–O4", "group": "OH₂", "length_ang": 2.002, "bond_order": 0.42, "charge": -0.68, "hydrogen_bonds_accepted": 0, "angle_from_the_leaving_atom": 88}, {"atoms": "Ge2–O9", "group": "O(C)", "length_ang": 1.958, "bond_order": 0.46, "charge": -0.62, "hydrogen_bonds_accepted": 0, "angle_from_the_leaving_atom": 86}, {"atoms": "Ge2–O12", "group": "O(C)", "length_ang": 1.964, "bond_order": 0.45, "charge": -0.62, "hydrogen_bonds_accepted": 0, "angle_from_the_leaving_atom": 167}], "other_changing_bonds": [{"atoms": "O5–H22", "length_ang": 1.191, "bond_order": 0.43}, {"atoms": "O13–H22", "length_ang": 1.227, "bond_order": 0.4}]}, {"point": "intermediate 5", "what": "an adduct", "molecules": "GeSiC₂H₈O₈ + 3 H₂O", "free_energy_at_25_C_kJ_per_mol": {"ωB97M-V": 17.7, "PBE0-D3(BJ)": 25.9, "r²SCAN-D4": 12.3, "LC-ωPBE-D3(BJ)": 24.2, "ωB97M-V in C-PCM": 26.9}, "energy_without_thermal_terms_by_ωB97M-V_kJ_per_mol": -60.4, "centre": "Ge2", "centre's_charge": 1.71, "centre's_neighbours": [{"atoms": "Ge2–O5", "group": "OH(Si), which leaves", "length_ang": 1.979, "bond_order": 0.41, "charge": -0.83, "hydrogen_bonds_accepted": 0}, {"atoms": "Ge2–O1", "group": "OH", "length_ang": 1.828, "bond_order": 0.66, "charge": -0.88, "hydrogen_bonds_accepted": 0, "angle_from_the_leaving_atom": 88}, {"atoms": "Ge2–O3", "group": "OH", "length_ang": 1.811, "bond_order": 0.7, "charge": -0.9, "hydrogen_bonds_accepted": 0, "angle_from_the_leaving_atom": 96}, {"atoms": "Ge2–O4", "group": "OH₂", "length_ang": 1.979, "bond_order": 0.44, "charge": -0.68, "hydrogen_bonds_accepted": 0, "angle_from_the_leaving_atom": 88}, {"atoms": "Ge2–O9", "group": "O(C)", "length_ang": 1.955, "bond_order": 0.46, "charge": -0.62, "hydrogen_bonds_accepted": 0, "angle_from_the_leaving_atom": 86}, {"atoms": "Ge2–O12", "group": "O(C)", "length_ang": 1.949, "bond_order": 0.46, "charge": -0.62, "hydrogen_bonds_accepted": 0, "angle_from_the_leaving_atom": 168}]}, {"point": "saddle 6", "what": "Between the two ends of its descents, H25 moves from O4 to O15.", "unstable_mode_per_cm": "424i", "that_mode_mostly_changes": ["O15–H25", "O4–H25"], "free_energy_at_25_C_kJ_per_mol": {"ωB97M-V": 28.5, "PBE0-D3(BJ)": 32.4, "r²SCAN-D4": 18.4, "LC-ωPBE-D3(BJ)": 31.5, "ωB97M-V in C-PCM": 35.0}, "energy_without_thermal_terms_by_ωB97M-V_kJ_per_mol": -43.7, "note": "By ωB97M-V, with the thermal terms, it lies under a neighbouring minimum, and so is no barrier from that side.", "centre": "Ge2", "centre's_charge": 1.71, "centre's_neighbours": [{"atoms": "Ge2–O5", "group": "OH(Si), which leaves", "length_ang": 2.075, "bond_order": 0.35, "charge": -0.82, "hydrogen_bonds_accepted": 0}, {"atoms": "Ge2–O1", "group": "OH", "length_ang": 1.825, "bond_order": 0.66, "charge": -0.85, "hydrogen_bonds_accepted": 1, "angle_from_the_leaving_atom": 84}, {"atoms": "Ge2–O3", "group": "OH", "length_ang": 1.823, "bond_order": 0.69, "charge": -0.9, "hydrogen_bonds_accepted": 0, "angle_from_the_leaving_atom": 177}, {"atoms": "Ge2–O4", "group": "OH₂", "length_ang": 1.896, "bond_order": 0.53, "charge": -0.73, "hydrogen_bonds_accepted": 0, "angle_from_the_leaving_atom": 88}, {"atoms": "Ge2–O9", "group": "O(C)", "length_ang": 1.959, "bond_order": 0.46, "charge": -0.62, "hydrogen_bonds_accepted": 0, "angle_from_the_leaving_atom": 83}, {"atoms": "Ge2–O12", "group": "O(C)", "length_ang": 1.952, "bond_order": 0.46, "charge": -0.62, "hydrogen_bonds_accepted": 0, "angle_from_the_leaving_atom": 84}], "other_changing_bonds": [{"atoms": "O4–H25", "length_ang": 1.172, "bond_order": 0.45}, {"atoms": "O15–H25", "length_ang": 1.245, "bond_order": 0.38}]}, {"point": "intermediate 6", "what": "an adduct", "molecules": "GeSiC₂H₇O₈⁻ + H₃O⁺ + 2 H₂O", "free_energy_at_25_C_kJ_per_mol": {"ωB97M-V": 33.9, "PBE0-D3(BJ)": 38.1, "r²SCAN-D4": 25.0, "LC-ωPBE-D3(BJ)": 38.0, "ωB97M-V in C-PCM": 42.9}, "energy_without_thermal_terms_by_ωB97M-V_kJ_per_mol": -44.8, "centre": "Ge2", "centre's_charge": 1.7, "centre's_neighbours": [{"atoms": "Ge2–O5", "group": "OH(Si), which leaves", "length_ang": 2.112, "bond_order": 0.32, "charge": -0.82, "hydrogen_bonds_accepted": 0}, {"atoms": "Ge2–O1", "group": "OH", "length_ang": 1.834, "bond_order": 0.64, "charge": -0.85, "hydrogen_bonds_accepted": 1, "angle_from_the_leaving_atom": 83}, {"atoms": "Ge2–O3", "group": "OH", "length_ang": 1.828, "bond_order": 0.68, "charge": -0.91, "hydrogen_bonds_accepted": 0, "angle_from_the_leaving_atom": 175}, {"atoms": "Ge2–O4", "group": "OH", "length_ang": 1.848, "bond_order": 0.61, "charge": -0.81, "hydrogen_bonds_accepted": 1, "angle_from_the_leaving_atom": 89}, {"atoms": "Ge2–O9", "group": "O(C)", "length_ang": 1.97, "bond_order": 0.45, "charge": -0.62, "hydrogen_bonds_accepted": 0, "angle_from_the_leaving_atom": 83}, {"atoms": "Ge2–O12", "group": "O(C)", "length_ang": 1.967, "bond_order": 0.44, "charge": -0.62, "hydrogen_bonds_accepted": 0, "angle_from_the_leaving_atom": 82}]}, {"point": "saddle 7", "what": "Between the two ends of its descents, Ge2–O5 breaks.", "unstable_mode_per_cm": "31i", "that_mode_mostly_changes": ["Ge2–O5"], "free_energy_at_25_C_kJ_per_mol": {"ωB97M-V": 35.1, "PBE0-D3(BJ)": 37.8, "r²SCAN-D4": 27.4, "LC-ωPBE-D3(BJ)": 39.5, "ωB97M-V in C-PCM": 41.5}, "energy_without_thermal_terms_by_ωB97M-V_kJ_per_mol": -43.3, "centre": "Ge2", "centre's_charge": 1.72, "centre's_neighbours": [{"atoms": "Ge2–O5", "group": "OH(Si), which leaves", "length_ang": 2.523, "bond_order": 0.14, "charge": -0.87, "hydrogen_bonds_accepted": 0}, {"atoms": "Ge2–O1", "group": "OH", "length_ang": 1.817, "bond_order": 0.68, "charge": -0.83, "hydrogen_bonds_accepted": 1, "angle_from_the_leaving_atom": 81}, {"atoms": "Ge2–O3", "group": "OH", "length_ang": 1.804, "bond_order": 0.72, "charge": -0.89, "hydrogen_bonds_accepted": 0, "angle_from_the_leaving_atom": 172}, {"atoms": "Ge2–O4", "group": "OH", "length_ang": 1.831, "bond_order": 0.64, "charge": -0.81, "hydrogen_bonds_accepted": 1, "angle_from_the_leaving_atom": 86}, {"atoms": "Ge2–O9", "group": "O(C)", "length_ang": 1.943, "bond_order": 0.47, "charge": -0.62, "hydrogen_bonds_accepted": 0, "angle_from_the_leaving_atom": 75}, {"atoms": "Ge2–O12", "group": "O(C)", "length_ang": 1.946, "bond_order": 0.47, "charge": -0.62, "hydrogen_bonds_accepted": 0, "angle_from_the_leaving_atom": 78}]}, {"point": "the products' complex", "molecules": "GeC₂H₃O₇⁻ + SiH₄O + H₃O⁺ + 2 H₂O", "free_energy_at_25_C_kJ_per_mol": {"ωB97M-V": 20.6, "PBE0-D3(BJ)": 15.4, "r²SCAN-D4": 9.0, "LC-ωPBE-D3(BJ)": 22.2, "ωB97M-V in C-PCM": 22.6}, "energy_without_thermal_terms_by_ωB97M-V_kJ_per_mol": -55.5, "centre": "Ge2", "centre's_charge": 1.76, "centre's_neighbours": [{"atoms": "Ge2–O5", "group": "OH(Si), which leaves", "length_ang": 4.9, "bond_order": 0, "charge": -0.9, "hydrogen_bonds_accepted": 1}, {"atoms": "Ge2–O1", "group": "OH", "length_ang": 1.796, "bond_order": 0.73, "charge": -0.83, "hydrogen_bonds_accepted": 1}, {"atoms": "Ge2–O3", "group": "OH", "length_ang": 1.781, "bond_order": 0.78, "charge": -0.86, "hydrogen_bonds_accepted": 0}, {"atoms": "Ge2–O4", "group": "OH", "length_ang": 1.835, "bond_order": 0.64, "charge": -0.83, "hydrogen_bonds_accepted": 1}, {"atoms": "Ge2–O9", "group": "O(C)", "length_ang": 1.881, "bond_order": 0.53, "charge": -0.61, "hydrogen_bonds_accepted": 0}, {"atoms": "Ge2–O12", "group": "O(C)", "length_ang": 2.01, "bond_order": 0.42, "charge": -0.63, "hydrogen_bonds_accepted": 0}]}], "barrier": {"at_25_C_kJ_per_mol": {"ωB97M-V": 50.3, "PBE0-D3(BJ)": 52.2, "r²SCAN-D4": 37.8, "LC-ωPBE-D3(BJ)": 54.8, "ωB97M-V in C-PCM": 61.0}, "range_over_the_methods_kJ_per_mol": 23.2, "that_range_as_percent_of_ωB97M-V's_barrier": 46, "by_ωB97M-V_it_runs": "from the separate reactants to saddle 3", "its_parts_by_ωB97M-V_kJ_per_mol": {"energy_in_a_vacuum": 20.6, "the_continuum": -39.3, "zero_point_energy": 4.3, "thermal_enthalpy": -4.7, "minus_T_times_entropy": 69.5}, "the_same_rise_by_the_structures'_B3LYP-D4_kJ_per_mol": 47.0}, "rates": [{"celsius": 25, "barrier_by_ωB97M-V_kJ_per_mol": 50.3, "log10_of_the_rate_per_second_with_1_mol_per_L_of_etchant": {"ωB97M-V": 4.0, "PBE0-D3(BJ)": 3.7, "r²SCAN-D4": 6.2, "LC-ωPBE-D3(BJ)": 3.2, "ωB97M-V in C-PCM": 2.1}, "log10_of_the_dilute_rate_constant_from_the_separate_reactants_by_ωB97M-V_L_per_mol_s": 4.0}, {"celsius": 80, "barrier_by_ωB97M-V_kJ_per_mol": 63.0, "log10_of_the_rate_per_second_with_1_mol_per_L_of_etchant": {"ωB97M-V": 3.6, "PBE0-D3(BJ)": 3.3, "r²SCAN-D4": 5.4, "LC-ωPBE-D3(BJ)": 2.9, "ωB97M-V in C-PCM": 2.0}}], "another_path": {"mechanism": "associative: the centre takes a new group, and the bond breaks afterwards", "points": ["the reactants' complex", "saddle 1", "intermediate 1", "saddle 2", "intermediate 2", "saddle 3", "intermediate 3", "saddle 4", "intermediate 4", "saddle 5", "intermediate 5", {"point": "saddle 8", "what": "Between the two ends of its descents, Ge2–O5 breaks and H27 moves from O4 to O14.", "unstable_mode_per_cm": "35i", "that_mode_mostly_changes": ["Ge2–O5"], "free_energy_at_25_C_kJ_per_mol": {"ωB97M-V": 33.4, "PBE0-D3(BJ)": 34.1, "r²SCAN-D4": 23.1, "LC-ωPBE-D3(BJ)": 37.6, "ωB97M-V in C-PCM": 35.8}, "energy_without_thermal_terms_by_ωB97M-V_kJ_per_mol": -40.3, "centre": "Ge2", "centre's_charge": 1.74, "centre's_neighbours": [{"atoms": "Ge2–O5", "group": "OH(Si), which leaves", "length_ang": 3.032, "bond_order": 0.04, "charge": -0.91, "hydrogen_bonds_accepted": 0}, {"atoms": "Ge2–O1", "group": "OH", "length_ang": 1.796, "bond_order": 0.74, "charge": -0.86, "hydrogen_bonds_accepted": 0, "angle_from_the_leaving_atom": 76}, {"atoms": "Ge2–O3", "group": "OH", "length_ang": 1.788, "bond_order": 0.75, "charge": -0.88, "hydrogen_bonds_accepted": 0, "angle_from_the_leaving_atom": 163}, {"atoms": "Ge2–O4", "group": "OH", "length_ang": 1.852, "bond_order": 0.61, "charge": -0.8, "hydrogen_bonds_accepted": 1, "angle_from_the_leaving_atom": 92}, {"atoms": "Ge2–O7", "group": "O(C)", "length_ang": 1.954, "bond_order": 0.46, "charge": -0.62, "hydrogen_bonds_accepted": 0, "angle_from_the_leaving_atom": 73}, {"atoms": "Ge2–O12", "group": "O(C)", "length_ang": 1.908, "bond_order": 0.51, "charge": -0.61, "hydrogen_bonds_accepted": 0, "angle_from_the_leaving_atom": 65}], "other_changing_bonds": [{"atoms": "O4–H27", "length_ang": 1.405, "bond_order": 0.25}, {"atoms": "O14–H27", "length_ang": 1.069, "bond_order": 0.57}]}, "the products' complex"], "barrier_at_25_C_kJ_per_mol": {"ωB97M-V": 50.3, "PBE0-D3(BJ)": 52.2, "r²SCAN-D4": 37.8, "LC-ωPBE-D3(BJ)": 54.8, "ωB97M-V in C-PCM": 61.0}}, "net_reaction": {"about": "That bond's reaction with the neutral reagent, between separate molecules in the continuum with no explicit water, each at 1 mol/L but for water, which is pure. Against eight measured equilibria, ωB97M-V's net reactions are 28 kJ/mol (109%) too favourable for the four in which HF replaces a borate's OH, and 6 (47%) off on average for the rest.", "smiles": "O=C(O)C(=O)O + [OH][Ge]([OH])([OH])[O][SiH3] >> O=C(O)C(=O)[O][Ge]([OH])([OH])[OH] + O[SiH3]", "free_energy_at_25_C_kJ_per_mol": {"ωB97M-V": 11.4, "PBE0-D3(BJ)": 12.7, "r²SCAN-D4": 9.8, "LC-ωPBE-D3(BJ)": 14.5, "CCSD(T)": 18.2, "ωB97M-V in C-PCM": 9.9}, "energy_without_thermal_terms_by_ωB97M-V_kJ_per_mol": 3.9}, "other_saddles_or_held_points": {"about": "These are the structures' own B3LYP-D4 energies, with no thermal terms, above the reactants' complex. None is on the paths above.", "list": [{"between": ["intermediate 4", "intermediate 2"], "is_a_saddle": true, "energy_kJ_per_mol": 26.5, "changing_bonds_ang": ["Ge–O 2.79"]}, {"between": ["intermediate 4", "an adduct"], "is_a_saddle": true, "energy_kJ_per_mol": 31.5, "changing_bonds_ang": ["O–H 1.52", "O–H 1.20", "O–H 1.03", "O–H 1.22"]}, {"between": ["intermediate 1", "an adduct"], "is_a_saddle": true, "energy_kJ_per_mol": 32.1, "changing_bonds_ang": ["Ge–O 2.94"]}]}, "starts_in_the_search": 8067, "series": ["Ge–OSiH₃, with OH or F on the centre, in which what changes is the number of F groups on the centre", "Ge(OH)₃–OSiH₃ with each etchant"], "structures_ang": {"the separate cluster": ["O 1.865 -1.162 -1.121", "Ge 0.266 -0.451 -0.840", "O -0.191 0.815 -1.991", "O -1.086 -1.580 -1.021", "O 0.420 0.152 0.808", "Si -0.483 0.978 1.921", "H 1.944 -1.561 -2.004", "H 0.478 1.516 -2.065", "H -0.996 -2.368 -0.460", "H -0.630 2.396 1.510", "H 0.240 0.899 3.210", "H -1.827 0.366 2.054"], "the reactants' complex": ["O 2.006 -0.567 0.233", "Ge 1.436 0.009 -1.339", "O 1.785 1.741 -1.583", "O 2.074 -1.034 -2.611", "O -0.325 -0.095 -1.416", "Si -1.579 0.830 -2.006", "O -1.183 1.661 1.380", "C -0.933 0.536 1.978", "O 0.168 0.033 2.161", "C -2.197 -0.147 2.536", "O -2.456 -1.353 2.119", "O -2.869 0.436 3.372", "O -1.162 -2.287 0.183", "O 0.822 3.039 0.650", "O 1.326 -3.221 0.795", "H 1.440 -0.224 0.965", "H 2.729 1.927 -1.721", "H 3.039 -1.141 -2.569", "H -1.349 2.262 -1.718", "H -2.801 0.349 -1.327", "H -1.692 0.629 -3.469", "H -0.334 2.179 1.078", "H -1.853 -1.714 1.337", "H -0.907 -1.550 -0.410", "H -0.300 -2.709 0.433", "H 0.516 3.934 0.435", "H 1.199 2.678 -0.187", "H 1.673 -3.848 0.143", "H 1.728 -2.355 0.559"], "saddle 1": ["O -2.250 1.340 -0.833", "Ge -1.207 0.451 0.307", "O 0.089 1.397 1.068", "O -0.721 -1.183 -0.251", "O -2.290 0.115 1.675", "Si -2.263 0.228 3.320", "O -1.718 1.025 -3.390", "C -0.520 0.660 -3.794", "O -0.291 0.419 -4.964", "C 0.605 0.562 -2.708", "O 1.684 0.070 -3.095", "O 0.338 1.002 -1.562", "O 1.768 -0.252 2.561", "O 3.320 -0.763 -1.159", "O 1.734 -1.791 0.509", "H -3.193 1.248 -0.609", "H 0.728 1.669 0.385", "H -1.322 -1.857 0.114", "H -1.075 -0.469 3.874", "H -2.230 1.648 3.747", "H -3.499 -0.414 3.825", "H -1.808 1.164 -2.400", "H 2.747 -0.415 -1.903", "H 1.288 -0.625 3.317", "H 1.163 0.427 2.183", "H 2.408 -1.387 -0.184", "H 3.913 -1.415 -1.564", "H 1.798 -1.232 1.370", "H 0.806 -1.620 0.158"], "intermediate 1": ["O -2.217 1.389 -0.784", "Ge -1.023 0.430 0.165", "O 0.160 1.320 1.177", "O -0.670 -1.274 -0.332", "O -2.137 -0.016 1.531", "Si -2.271 0.401 3.111", "O -1.838 0.945 -3.285", "C -0.643 0.558 -3.658", "O -0.408 0.217 -4.801", "C 0.511 0.562 -2.596", "O 1.633 0.268 -3.018", "O 0.250 0.904 -1.396", "O 1.726 -0.494 2.555", "O 3.360 -0.615 -1.127", "O 1.780 -1.878 0.401", "H -3.119 1.287 -0.436", "H 0.839 1.740 0.623", "H -1.237 -1.877 0.178", "H -1.117 -0.098 3.903", "H -2.356 1.875 3.284", "H -3.514 -0.216 3.637", "H -1.954 1.163 -2.299", "H 2.785 -0.240 -1.844", "H 1.211 -0.902 3.270", "H 1.151 0.227 2.201", "H 2.447 -1.389 -0.231", "H 4.000 -1.190 -1.576", "H 1.801 -1.387 1.306", "H 0.850 -1.710 0.041"], "saddle 2": ["O 0.134 0.212 -2.542", "Ge -0.420 0.435 -0.866", "O -0.590 2.029 -0.051", "O -0.537 -1.024 0.240", "O -2.195 0.374 -1.257", "Si -3.103 -0.491 -2.306", "O 4.987 0.696 -0.439", "C 3.878 0.241 0.110", "O 3.803 -0.254 1.218", "C 2.650 0.375 -0.824", "O 2.816 0.317 -2.046", "O 1.555 0.501 -0.188", "O -2.466 -0.905 1.692", "O 1.442 -1.706 1.860", "O -2.576 1.684 1.853", "H 1.117 0.237 -2.597", "H 0.259 2.326 0.313", "H 0.275 -1.250 0.791", "H -2.630 -1.898 -2.410", "H -4.504 -0.494 -1.815", "H -3.084 0.105 -3.668", "H 5.741 0.586 0.175", "H -1.853 1.919 1.222", "H -1.521 -1.009 0.988", "H -2.559 0.099 1.846", "H 1.691 -2.640 1.778", "H 2.260 -1.203 1.657", "H -2.302 2.050 2.709", "H -2.267 -1.309 2.554"], "intermediate 2": ["O 0.111 1.109 -2.215", "Ge 0.464 0.115 -0.570", "O 1.796 -0.697 -1.417", "O -1.180 -0.605 -0.501", "O 0.692 1.664 0.268", "Si 0.853 2.073 1.863", "O 2.171 -2.900 3.488", "C 1.258 -2.391 2.866", "O 0.045 -2.288 3.350", "C 1.506 -1.827 1.442", "O 0.755 -0.829 1.148", "O 2.369 -2.341 0.734", "O -0.346 -0.361 -4.326", "O -1.991 -1.514 1.964", "O -1.755 2.928 -2.009", "H -0.622 1.801 -2.141", "H 2.200 -1.368 -0.822", "H -1.774 -0.266 -1.189", "H -0.308 1.608 2.659", "H 0.908 3.554 1.897", "H 2.102 1.526 2.444", "H -0.063 0.541 -3.034", "H -1.758 -1.149 1.076", "H -0.443 -1.293 -4.072", "H 0.407 -0.350 -4.939", "H -2.447 -0.793 2.426", "H -0.674 -1.909 2.726", "H -2.640 2.536 -1.931", "H -1.634 3.426 -1.184"], "saddle 3": ["O 0.547 -1.303 0.937", "Ge -0.767 -0.653 -0.158", "O 0.539 -0.990 -1.605", "O -1.579 0.395 -1.398", "O -1.689 -2.183 -0.389", "Si -3.227 -2.645 -0.061", "O -2.284 1.481 2.922", "C -1.611 1.072 1.990", "O -1.859 -0.010 1.318", "C -0.346 1.863 1.540", "O 0.059 2.826 2.163", "O 0.185 1.365 0.460", "O 1.551 1.035 -2.811", "O 3.130 -0.551 0.523", "O 2.441 1.817 -0.240", "H 0.256 -1.330 1.862", "H 1.301 -1.530 -1.333", "H 0.908 -0.173 -2.106", "H -3.397 -2.977 1.378", "H -4.206 -1.585 -0.416", "H -3.517 -3.858 -0.864", "H 0.872 1.619 -3.186", "H 1.946 1.539 -2.070", "H 1.261 1.692 0.153", "H -2.129 1.074 -0.980", "H 2.213 -0.859 0.750", "H 2.863 0.946 0.079", "H 3.643 -0.629 1.342", "H 2.895 2.554 0.200"], "intermediate 3": ["O 0.577 -0.486 -2.126", "Ge 0.502 -1.475 -0.370", "O -1.466 -1.274 -0.457", "O 0.547 -2.966 -1.383", "O 0.385 -2.282 1.252", "Si 0.062 -1.763 2.774", "O 1.809 2.037 0.842", "C 1.642 0.878 0.489", "O 0.486 0.306 0.378", "C 2.827 -0.062 0.119", "O 3.986 0.304 0.222", "O 2.431 -1.229 -0.285", "O -2.581 0.847 0.422", "O -0.812 2.946 0.106", "O -0.710 1.723 -2.357", "H 0.349 -1.042 -2.890", "H -1.839 -1.440 -1.339", "H -1.889 -0.398 -0.102", "H 1.132 -0.866 3.282", "H -0.017 -2.959 3.648", "H -1.230 -1.031 2.838", "H -2.802 0.723 1.358", "H 0.056 0.395 -2.209", "H -0.272 2.307 -2.996", "H 0.488 -3.750 -0.817", "H 0.073 2.818 0.508", "H -1.971 1.623 0.395", "H -1.029 3.886 0.208", "H -0.734 2.230 -1.509"], "saddle 4": ["O -2.860 -1.446 0.237", "Ge -1.212 -0.812 -0.164", "O -0.838 -0.815 1.855", "O -1.726 0.999 0.093", "O -1.397 -0.734 -1.974", "Si -0.387 -0.502 -3.242", "O 1.553 -3.663 -0.107", "C 0.880 -2.645 -0.141", "O -0.414 -2.594 -0.165", "C 1.545 -1.238 -0.178", "O 2.755 -1.096 -0.168", "O 0.677 -0.270 -0.238", "O 0.883 0.918 2.907", "O -0.224 2.611 1.089", "O 1.584 2.342 -0.842", "H -2.930 -2.388 0.019", "H -0.186 -0.163 2.248", "H -1.654 -0.768 2.380", "H -1.132 -0.831 -4.483", "H 0.808 -1.382 -3.152", "H 0.078 0.907 -3.323", "H 0.823 1.035 3.869", "H 1.814 0.703 2.726", "H 1.424 1.380 -0.746", "H -2.083 1.379 -0.727", "H -0.997 1.787 0.583", "H 0.503 2.692 0.407", "H 0.198 2.126 1.842", "H 2.517 2.469 -0.607"], "intermediate 4": ["O 1.718 1.065 0.035", "Ge -0.079 0.868 -0.225", "O -0.120 -0.591 -1.368", "O -0.249 2.358 1.332", "O -0.268 2.173 -1.469", "Si -1.546 2.918 -2.180", "O -1.438 -1.739 2.410", "C -1.238 -0.816 1.628", "O -0.077 -0.394 1.258", "C -2.415 -0.050 0.959", "O -3.577 -0.273 1.258", "O -2.011 0.811 0.079", "O 0.209 -3.791 1.385", "O 3.199 -1.159 0.294", "O 1.288 -2.575 -0.636", "H 2.073 1.726 -0.579", "H 0.027 -0.328 -2.289", "H -1.089 2.848 1.352", "H -2.445 1.948 -2.857", "H -1.000 3.851 -3.197", "H -2.342 3.696 -1.197", "H 0.901 -4.105 1.989", "H 2.728 -0.286 0.198", "H 0.846 -3.045 0.155", "H 0.454 3.028 1.276", "H 3.976 -1.104 -0.283", "H -0.313 -3.140 1.904", "H 2.119 -2.087 -0.271", "H 0.670 -1.807 -0.960"], "saddle 5": ["O 1.163 -0.879 2.468", "Ge 0.951 -0.520 0.685", "O 1.163 -2.234 0.127", "O 0.693 -0.107 -1.257", "O -0.976 -0.571 0.870", "Si -1.765 -1.089 2.258", "O 1.983 3.309 0.913", "C 1.888 2.097 0.802", "O 0.794 1.415 0.942", "C 3.123 1.207 0.468", "O 4.232 1.698 0.313", "O 2.835 -0.051 0.385", "O -2.346 0.189 -0.972", "O -0.645 2.183 -1.699", "O -1.082 -1.666 -2.530", "H 1.260 -0.070 2.991", "H 1.388 -2.799 0.882", "H 0.123 -0.764 -1.746", "H -1.540 -0.160 3.386", "H -1.353 -2.463 2.612", "H -3.202 -1.079 1.893", "H -1.655 -0.183 -0.029", "H -0.640 2.607 -2.572", "H -1.150 -2.590 -2.239", "H 0.297 0.788 -1.444", "H -0.459 2.889 -1.059", "H -1.908 1.024 -1.279", "H -2.125 -0.478 -1.668", "H -1.048 -1.701 -3.500"], "intermediate 5": ["O 1.248 -1.251 2.197", "Ge 0.946 -0.694 0.483", "O 0.779 -2.353 -0.225", "O 0.481 -0.042 -1.327", "O -0.962 -0.481 0.964", "Si -1.596 -0.829 2.497", "O 2.587 2.888 0.912", "C 2.284 1.723 0.708", "O 1.117 1.202 0.926", "C 3.315 0.700 0.144", "O 4.464 1.028 -0.108", "O 2.820 -0.488 -0.010", "O -2.545 0.446 -0.742", "O -0.625 2.373 -1.426", "O -1.458 -1.383 -2.557", "H 1.630 -0.551 2.747", "H 0.990 -3.019 0.446", "H -0.184 -0.607 -1.818", "H -0.984 0.039 3.521", "H -1.424 -2.261 2.807", "H -3.035 -0.509 2.359", "H -1.630 -0.088 0.244", "H -0.293 2.976 -0.741", "H -1.490 -1.341 -3.527", "H 0.142 0.899 -1.373", "H -0.577 2.870 -2.258", "H -2.077 1.262 -1.024", "H -2.402 -0.181 -1.484", "H -1.521 -2.326 -2.335"], "saddle 6": ["O 2.041 -0.554 -0.224", "Ge 0.422 -0.840 -1.017", "O 0.877 -2.237 -2.097", "O -0.225 -2.001 0.334", "O -0.174 0.759 0.163", "Si 0.402 2.352 0.183", "O -2.687 0.263 -3.219", "C -1.620 0.077 -2.656", "O -1.420 -0.745 -1.674", "C -0.334 0.847 -3.083", "O -0.347 1.651 -4.000", "O 0.706 0.545 -2.363", "O 2.089 0.030 2.416", "O -2.169 0.370 1.814", "O -0.151 -1.327 2.655", "H 2.680 -1.206 -0.551", "H 1.142 -1.928 -2.976", "H -1.109 -2.356 0.142", "H 0.044 2.894 1.511", "H 1.859 2.322 -0.022", "H -0.265 3.125 -0.887", "H 2.179 -0.194 1.453", "H -2.933 -0.105 1.448", "H -0.976 0.579 0.751", "H -0.186 -1.692 1.465", "H -2.528 1.187 2.198", "H 2.870 -0.348 2.848", "H -0.887 -0.676 2.685", "H 0.700 -0.790 2.702"], "intermediate 6": ["O 1.994 -0.562 -0.206", "Ge 0.393 -0.881 -1.041", "O 0.926 -2.215 -2.171", "O -0.282 -2.016 0.252", "O -0.253 0.756 0.127", "Si 0.301 2.355 0.111", "O -2.593 0.234 -3.429", "C -1.564 0.058 -2.794", "O -1.420 -0.761 -1.803", "C -0.263 0.845 -3.131", "O -0.226 1.653 -4.046", "O 0.728 0.555 -2.344", "O 2.008 -0.036 2.407", "O -2.070 0.404 2.059", "O -0.147 -1.343 2.656", "H 2.656 -1.195 -0.527", "H 1.299 -1.854 -2.988", "H -1.173 -2.331 0.031", "H -0.102 2.931 1.413", "H 1.765 2.348 -0.046", "H -0.345 3.088 -0.998", "H 2.110 -0.228 1.431", "H -2.928 0.005 1.838", "H -0.980 0.562 0.785", "H -0.203 -1.688 1.662", "H -2.275 1.217 2.549", "H 2.785 -0.422 2.840", "H -0.886 -0.676 2.692", "H 0.741 -0.804 2.673"], "saddle 7": ["O 1.991 -0.343 -0.399", "Ge 0.547 -0.894 -1.355", "O 1.206 -2.041 -2.582", "O 0.084 -2.120 -0.077", "O -0.578 0.825 0.110", "Si 0.050 2.299 0.579", "O -2.777 0.322 -3.125", "C -1.656 0.124 -2.686", "O -1.305 -0.881 -1.944", "C -0.477 1.088 -2.996", "O -0.626 2.083 -3.685", "O 0.640 0.709 -2.455", "O 2.312 -0.405 2.280", "O -2.039 -0.094 2.267", "O 0.099 -1.640 2.392", "H 2.482 0.349 -0.870", "H 1.442 -1.584 -3.403", "H -0.729 -2.593 -0.315", "H -1.061 3.250 0.829", "H 0.853 2.164 1.819", "H 0.896 2.780 -0.529", "H 2.268 -0.310 1.291", "H -2.861 -0.601 2.163", "H -1.194 0.418 0.762", "H -0.689 -1.031 2.510", "H -2.237 0.593 2.924", "H 0.969 -1.087 2.485", "H 0.082 -1.880 1.378", "H 2.310 0.500 2.629"], "the products' complex": ["O 2.787 -0.904 -0.582", "Ge 1.133 -1.057 -1.265", "O 0.780 -2.292 -2.499", "O 0.424 -1.999 0.141", "O -2.760 1.376 0.447", "Si -3.402 -0.068 -0.081", "O -0.899 2.292 -1.366", "C -0.128 1.364 -1.550", "O -0.121 0.276 -0.830", "C 0.937 1.363 -2.679", "O 1.062 2.316 -3.432", "O 1.618 0.267 -2.698", "O 2.872 0.137 1.961", "O -1.146 1.137 2.654", "O 0.520 -0.787 2.396", "H 3.377 -0.418 -1.182", "H 1.033 -1.992 -3.388", "H 0.807 -2.887 0.219", "H -3.287 -0.167 -1.555", "H -2.702 -1.208 0.557", "H -4.826 -0.089 0.327", "H 2.908 1.105 1.915", "H -1.770 1.247 1.896", "H -2.115 1.812 -0.163", "H 0.399 -1.288 1.508", "H -1.705 1.031 3.440", "H 2.930 -0.174 1.024", "H -0.177 -0.034 2.470", "H 1.449 -0.357 2.314"], "saddle 8": ["O 0.428 1.052 2.748", "Ge -0.267 1.706 1.226", "O -0.800 3.406 1.374", "O -1.853 0.784 1.478", "O 1.178 -0.815 0.357", "Si 2.240 -1.488 1.424", "O 1.522 2.231 0.640", "C 1.799 1.968 -0.597", "O 2.874 2.142 -1.145", "C 0.578 1.395 -1.362", "O 0.636 1.118 -2.551", "O -0.479 1.264 -0.618", "O -0.730 -2.181 -1.028", "O -2.708 -1.085 0.103", "O -0.773 -1.093 -3.443", "H 1.348 1.337 2.866", "H -1.728 3.456 1.651", "H -1.988 0.563 2.414", "H 1.547 -2.098 2.588", "H 3.056 -2.543 0.766", "H 3.128 -0.398 1.886", "H 0.532 -1.383 -0.128", "H -0.217 -1.509 -4.120", "H -0.741 -3.151 -1.045", "H -0.721 -1.870 -1.982", "H -3.296 -0.725 -0.585", "H -2.324 -0.268 0.676", "H -0.320 -0.248 -3.220", "H -1.918 -1.565 -0.374"]}, "run_times": ["search by a learned potential (OrbMol-v2) plus a model of solvation (29 atoms): 845 s on 32 vCPUs (AMD EPYC).", "convergence of saddles, with the descents to their ends, by B3LYP-D4 in C-PCM water, in PySCF, 11 runs (29 atoms): 439 to 1,757 s each on 16 vCPUs (AMD EPYC, Intel Xeon).", "relaxation of the lowest candidates by B3LYP-D4 in C-PCM water, in PySCF, 11 runs (29 atoms): 59 to 851 s each on 16 vCPUs (AMD EPYC, Intel Xeon).", "vibrations by B3LYP-D4 in C-PCM water, in PySCF, 17 runs (29 atoms): 677 to 1,471 s each on 32 vCPUs (AMD EPYC, Intel Xeon).", "def2-TZVPD single points in PySCF, in four functionals in SMD water, and in ωB97M-V also in C-PCM and a vacuum, 21 runs (29 atoms): 792 to 1,395 s each on 8 vCPUs (AMD EPYC, Intel Xeon).", "search by a learned potential (OrbMol-v2) plus a model of solvation, 4 runs (12 to 17 atoms): 72 to 627 s each on 16 vCPUs (AMD EPYC).", "relaxation of the lowest candidates by B3LYP-D4 in C-PCM water, in PySCF, 6 runs (6 to 17 atoms): 17 to 307 s each on 4 vCPUs (AMD EPYC, Intel Xeon).", "vibrations by B3LYP-D4 in C-PCM water, in PySCF, 3 runs (6 to 12 atoms): 21 to 275 s each on 4 vCPUs (AMD EPYC).", "vibrations by B3LYP-D4 in C-PCM water, in PySCF, 3 runs (14 to 17 atoms): 163 to 188 s each on 16 vCPUs (AMD EPYC, Intel Xeon).", "def2-TZVPD single points in PySCF, in four functionals in SMD water, and in ωB97M-V also in C-PCM and a vacuum, 6 runs (6 to 17 atoms): 39 to 489 s each on 4 vCPUs (AMD EPYC, Intel Xeon).", "search by a learned potential (OrbMol-v2) plus a model of solvation, 2 runs (6 to 8 atoms): 18 to 61 s each on 4 vCPUs (AMD EPYC).", "relaxation of the lowest candidates by B3LYP-D4 in C-PCM water, in PySCF (14 atoms): 191 s on 8 vCPUs (AMD EPYC)."]}